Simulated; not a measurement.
{"property": "migration barrier, by several methods", "host": "Al2O3", "host_structure": "corundum", "defect": "interstitial Si", "charge": 0, "unpaired_electrons": 0, "definition": "The highest point of the lowest path that was found on which the guest can travel without end in at least one direction, counted from the defect's lowest form (a form is a relaxed local minimum), at a fixed charge and spin. As for diffusion in equilibrium, the path needn't pass through that form, though a guest that starts there has to get out of it first. The guest may take a host atom's site while that atom stays beside it (within 3.3 Å for the lowest form, unless the path has a lower one, and about 4.7 Å on the way, or 0.3 Å more in the larger cell). It leaves out the energy to form the defect, and any trapping at others. That path is r²SCAN's, for travel within the (0 0 1) plane. A rough first look in r²SCAN tried the charges +4, +2 and 0. This one was taken as the lowest of those over part of the gap. It needn't be the stable one at a given Fermi level.", "in_every_method": "The structures are r²SCAN's, in fixed supercells on the host's r²SCAN lattice, and the other methods' values are at those. A method shares the doubts of those that it builds on. There is no zero-point, thermal or spin–orbit term, and the two functionals have no added dispersion term. The values are for supercells with no spin polarisation, and a state with opposite moments on two parts of the defect can be lower.", "check_against_measurements": "The only measured barriers of interstitials in oxides were of H, Li and He in TiO₂, SnO₂ and In₂O₃. The methods agreed far better with each other than with those. The search can miss a lower form or path, which no later method would mend, and a measured barrier can include trapping or be along a harder direction.", "methods": [{"method": "r²SCAN", "program": "dft", "how": "Plane-wave PAW DFT, on the host's r²SCAN lattice, with the supercell fixed and all atoms free. Forms were relaxed from many starts and joined by climbing-image elastic bands, in r²SCAN at 420 eV, in 80 sites with one mean-value k-point. The search then went on from its low forms and hops in 270 sites with the Γ point. In all it took 145 relaxations and 136 bands in r²SCAN. r²SCAN's barrier is from single points on the deciding structures, at 520 eV with one mean-value k-point. Those runs were made earlier, and aren't among the times below.", "known_error": "It missed 5 measured barriers in oxides by 0.42 eV on average (at worst 1.16 too low).", "barrier_eV": 2.2}, {"method": "HSE06", "program": "dft", "how": "r²SCAN's value, plus the change from r²SCAN to HSE06 in self-consistent single points, in 80 sites at 520 eV with one mean-value k-point.", "known_error": "It missed 5 measured barriers in oxides by 0.44 eV on average (at worst 1.17 too low).", "barrier_eV": 2.21}, {"method": "RPA+ on r²SCAN's orbitals", "program": "dft", "how": "r²SCAN's value, plus the change from r²SCAN to exact exchange with random-phase correlation and a local short-range correction, evaluated once on r²SCAN's orbitals. That is for the whole cell of 80 sites at 500 eV, without the cores' correlation, at the one k-point (½, ½, 0).", "known_error": "It missed 5 measured barriers in oxides by 0.47 eV on average (at worst 1.16 too low). Another k-point moved its change by up to 0.24 eV in a test with a small gap, and by 0.03 or less in four others.", "barrier_eV": 2.11, "each_run_with_its_scf": ["9.1 minutes on 32 vCPUs, with 14 GiB", "5.5 minutes on 32 vCPUs, with 14 GiB"]}, {"method": "RPA+ on HSE06's orbitals", "program": "dft", "how": "HSE06's value, plus the change from HSE06 to exact exchange with random-phase correlation and a local short-range correction, evaluated once on HSE06's orbitals. That is for the whole cell of 80 sites at 500 eV, without the cores' correlation, at the one k-point (½, ½, 0).", "known_error": "It missed 5 measured barriers in oxides by 0.47 eV on average (at worst 1.16 too low). Other k-points moved its change by up to 0.05 eV in five hops in Si and Ge.", "barrier_eV": 2.15, "each_run_with_its_scf": ["7.6 minutes on 32 vCPUs, with 19 GiB", "8.5 minutes on 32 vCPUs, with 19 GiB"]}, {"method": "CCSD(T) embedded in RPA+", "program": "dft", "how": "The value in RPA+ on HSE06's orbitals, plus the change when coupled cluster with singles, doubles and perturbative triples replaces it for 60 electrons on and around 1 Si, 5 Al and 7 O, in the same cell and at the same k-point. It keeps about 8 to 11 virtual natural orbitals for each occupied one, with an MP2 correction for more. The rest of the crystal stays in RPA+.", "known_error": "It missed 5 measured barriers in oxides by 0.46 eV on average (at worst 1.13 too low). A larger region or more virtual orbitals moved it by up to 0.03 eV in five simple closed-shell hops.", "barrier_eV": 2.16, "each_run_with_its_scf_and_rpa": ["22.8 minutes on 32 vCPUs, with 39 GiB", "30.3 minutes on 32 vCPUs, with 37 GiB"]}], "warnings_in_those_runs": {"correlation_precision": "With these settings, the correlated method runs partly below double precision."}, "structures": {"about": "r²SCAN's places in the smaller cell, in Å, of the atoms near the change, at the minimum and then at the saddle, where like atoms are paired by nearness. The saddle needn't lie beside the minimum, so the arrows needn't show a single hop, and an atom's periodic image may be nearer to the guest than the place that is shown. A star marks CCSD(T)'s region.", "unit_cell_ang": [[4.759, 0.0, 0.0], [-2.379, 4.121, 0.0], [0.0, 0.0, 12.995]], "supercell_ang": [[4.759, 8.242, 0.0], [-4.759, 8.242, 0.0], [0.0, -5.495, 8.663]], "atoms": ["Si* 0.00 0.00 0.00 → -0.51 2.20 -0.89", "Al* 0.00 0.00 2.17 → -0.07 0.03 1.27", "O* -0.92 1.59 0.00 → -1.26 1.02 0.12", "O* 1.00 -1.46 2.30 → 0.90 -1.32 2.15", "O* -1.77 -0.14 2.30 → -1.66 -0.15 2.21", "O* 0.76 1.60 2.30 → 0.72 1.52 2.14", "O* -1.67 2.67 -2.24 → -1.88 2.68 -1.92", "O* -0.92 -1.59 0.00 → -0.76 -1.28 -0.01", "O* 1.84 0.00 0.00 → 1.36 0.08 -0.06", "Al* -0.01 2.80 0.87 → 0.13 3.01 1.01", "Al* 0.00 0.00 -2.17 → 0.00 -0.01 -1.54", "Al* 0.00 2.80 -3.02 → 0.24 2.61 -3.09", "Al* -2.42 1.41 -0.87 → -2.77 1.35 -0.75", "O -0.94 4.17 0.02 → -1.05 4.41 0.12", "O 1.00 1.46 -2.30 → 1.25 1.20 -2.42", "O 0.72 4.24 -2.16 → 0.75 4.17 -2.15", "O 1.63 2.83 0.00 → 1.88 2.90 0.06", "O -0.91 1.34 4.32 → -0.90 1.31 4.31", "O 1.62 0.11 4.32 → 1.65 0.09 4.33", "O -0.71 -1.46 4.32 → -0.70 -1.55 4.37", "Al -2.42 -1.41 0.87 → -2.39 -1.37 0.85", "Al 2.43 -1.39 0.87 → 2.31 -1.32 0.83", "O -1.77 0.13 -2.30 → -1.72 0.05 -2.24", "Al -2.38 4.12 -1.31 → -2.48 4.26 -1.23", "O 0.76 -1.60 -2.30 → 0.73 -1.50 -2.22", "Al 2.43 1.39 -0.87 → 2.42 1.39 -0.90", "Al -0.01 -2.80 -0.87 → -0.05 -2.71 -0.84", "Al 2.42 1.41 3.03 → 2.37 1.39 3.00", "Al -2.43 1.39 3.03 → -2.37 1.36 2.97", "Al 0.01 -2.81 3.03 → 0.01 -2.71 2.99", "O -3.14 2.90 -0.02 → -3.20 2.92 0.09", "Al 0.00 0.00 5.25 → 0.00 -0.07 5.19", "Al 0.00 2.79 3.52 → 0.00 2.70 3.53", "Al 2.41 -1.40 3.52 → 2.40 -1.35 3.47", "Al -2.42 -1.39 3.52 → -2.36 -1.39 3.52", "O 3.15 -0.11 2.24 → 3.08 -0.08 2.15", "O -1.48 2.78 2.24 → -1.42 2.81 2.21", "O -1.67 -2.68 2.24 → -1.64 -2.62 2.20", "O -3.27 0.00 0.00 → -3.45 -0.11 0.00", "O 1.63 -2.84 0.00 → 1.56 -2.78 0.02"]}, "run_times": ["r²SCAN single point, in the DFT code, 2 runs (81 atoms): 7 s each on 16 vCPUs (AMD EPYC).", "HSE06 single point, in the DFT code, 2 runs (81 atoms): 22 s each on 16 vCPUs (AMD EPYC).", "RPA+ single point on r²SCAN's orbitals, in the DFT code, 2 runs (81 atoms): 331 to 549 s each on 32 vCPUs (AMD EPYC).", "RPA+ single point on HSE06's orbitals, in the DFT code, 2 runs (81 atoms): 458 to 514 s each on 32 vCPUs (AMD EPYC).", "CCSD(T) within RPA+ single point on HSE06's orbitals, in the DFT code, 2 runs (81 atoms): 1,370 to 1,818 s each on 32 vCPUs (AMD EPYC)."]}